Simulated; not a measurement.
{"what": "The passage of one Zr atom through monolayer 1H-MoS₂ with three empty S columns about one ring.", "series": ["Metals through monolayer 1H-MoS₂ with three empty S columns about one ring (the metal changes)", "Zr through openings in monolayer 1H-MoS₂ (the opening changes)"], "method": "Plane-wave PAW DFT in our DFT code, with a smooth cutoff about 450 eV, Gaussian smearing of 0.01 eV, a dipole correction and a search for lower electronic states at each minimum and top. Structures, and every value that names no other method, are from r²SCAN+rVV10 on Γ alone, at its own lattice constant. The values of HSE06+rVV10, rev-vdW-DF2, RPBE are single points at those structures, and not their own minima or saddles. HSE06's rVV10 has our DFT code's own fitted damping. RPBE has no dispersion. Each value under energies includes the change that r²SCAN+rVV10 gave on a Γ-centred 3×3 k-mesh. The periodic cell is neutral, with one guest, and the sheet free-standing, with no substrate, metal film or field. Energies are static, with no zero-point or thermal terms, and with collinear spin and no spin–orbit coupling.", "search": "The learned potential PET-MAD-S 1.6 proposed the structures: it dropped the atom on up to ten spots of each face (or of one, where they're alike) and put it at 16 random places in the sheet, all within 2.4 Å of the defect's middle, and relaxed 3 ways through, of which 1 had its minima relaxed in DFT. The minima and tops given here were then relaxed in r²SCAN+rVV10, with every atom free and the cell fixed, the tops by a climbing elastic band. The atom was also dropped into the widest channel in r²SCAN+rVV10 itself. The path is the lowest over all those hops, which may be joined through copies by symmetry. Hops that looked far lower than the highest weren't climbed. No path was tried on which the atom stays behind in place of one of the sheet's, so a lower route may exist.", "lab_check": "The barriers are unchecked, as we found no measured one for a metal's passage through a known opening. Against related measurements, mostly on supported sheets or bulk crystals, r²SCAN+rVV10 missed two of our marks. Taking a top under the free atom's energy plus 0.3 eV as passable, it gave 4 of 5 reported outcomes (3 of them inferred with DFT's help), but not the only one that was blocked, Au at bilayer silica. For K on graphene it gave a binding 46% (0.46 eV) stronger, and a height just over 7% lower, than those on graphite, against marks of 25% and 7%. It met our marks on 6 bond lengths in graphene's holes (1.2% off on average; 4 are EXAFS fits of N-doped carbon powders) and on adatoms' sites and magnetism (5 of 6 right, but not Co's site).", "known_errors": "The search can miss a lower path or minimum. A second one, with other random starts and twice the effort, moved 5 of 58 random cases' barriers by over 0.1 eV: one down by 0.4 eV (53%), and four up by 8 to 14%. Another learned potential led DFT to a barrier over 0.1 eV lower in 2 of 27 (by 4 to 5%), and to such a deeper minimum in 1 of 28 (by 7% of its binding). Cells about twice as large moved 10 barriers by 0.05 eV on average (1.5% of their mean, but 45% of the smallest), and their binding energies by up to 7%, though the cases that depend most on the k-mesh weren't among them. In 4 cases VASP, on the same structures, differed by up to 0.02 eV in the barrier (at most 8%) and up to 0.13 eV in the binding energy (29% of that one).", "definitions": "A minimum counts if the guest has pulled none of the sheet's atoms from its place and lies within 3.2 Å of the defect's axis, or else only where no other was found. A landing is the lowest such one that an atom dropped from that side relaxed into, which can lie within the sheet, or at which the proposed paths stopped at over 2.1 Å from the middle on that side, if the way from there has the same top. A barrier is the path's top over that landing, so it leaves out the energy to get away again afterwards. The binding energy is the free atom's and the empty sheet's, less that of the deepest minimum that counts, which needn't lie on the path. A height is over the sheet's middle plane, as that lies about the atom. The solid metal is hcp Zr.", "empty_sheet": {"cell": "Mo27S48", "unstrained_lattice_constant_A": 3.172, "faces_are_alike": true, "widest_straight_channel_radius_to_the_nuclei_A": 1.84, "cell_moment_muB": {"r²SCAN+rVV10": 2.0, "HSE06+rVV10": 2.0, "rev-vdW-DF2": 0.0, "RPBE": 2.0}, "highest_filled_and_lowest_empty_level_from_the_upper_vacuum_eV": {"r²SCAN+rVV10": [-5.76, -5.4], "HSE06+rVV10": [-6.04, -5.14]}, "about": "This is the lowest form that was found from starts near the plain cut. One whose atoms have hopped to other sites could be lower.", "largest_move_as_the_opening_relaxed_A": 0.34}, "free_atom_moment_muB": {"r²SCAN+rVV10": 4.0, "HSE06+rVV10": 4.0, "rev-vdW-DF2": 2.0, "RPBE": 2.0}, "outcome": "In r²SCAN+rVV10 the cell's moment is 0 μB at the upper landing and 2 at the top, so the barrier assumes that the spin changes freely on the way. In r²SCAN+rVV10 the opening holds the atom 4.4 eV more tightly than the perfect sheet does, so getting away costs more than passing.", "energies": {"barrier_from_above_eV": {"r²SCAN+rVV10": 2.51, "HSE06+rVV10": 2.27, "rev-vdW-DF2": 2.48, "RPBE": 2.78}, "binding_energy_eV": {"r²SCAN+rVV10": 7.39, "HSE06+rVV10": 7.7, "rev-vdW-DF2": 7.83, "RPBE": 6.84}, "top_over_the_free_atom_eV": {"r²SCAN+rVV10": -4.88, "HSE06+rVV10": -5.44, "rev-vdW-DF2": -5.35, "RPBE": -4.06}, "deepest_minimum_over_the_solid_metal_eV": {"r²SCAN+rVV10": -1.44}, "top_over_the_solid_metal_eV": {"r²SCAN+rVV10": 1.07}, "deepest_minimum_over_an_adatom_on_the_perfect_sheet_eV": {"r²SCAN+rVV10": -4.43, "HSE06+rVV10": -4.57, "rev-vdW-DF2": -4.42, "RPBE": -4.31}, "top_over_an_adatom_on_the_perfect_sheet_eV": {"r²SCAN+rVV10": -1.92, "HSE06+rVV10": -2.31, "rev-vdW-DF2": -1.94, "RPBE": -1.53}}, "agreement": {"barrier_from_above": "The 4 functionals span 0.51 eV (20% of r²SCAN+rVV10's value), and agree on the sign.", "binding_energy": "The 4 functionals span 0.99 eV (13% of r²SCAN+rVV10's value), and agree on the sign.", "top_over_the_free_atom": "The 4 functionals span 1.38 eV (28% of r²SCAN+rVV10's value), and agree on the sign."}, "rates": {"about": "log₁₀ of the passages a second of an atom at the upper landing, by Arrhenius's law with an assumed, and not calculated, attempt frequency of 10¹³ per second. It leaves out getting away on the far side, and the atom's leaving by easier ways.", "at_100_C": {"r²SCAN+rVV10": -20.9, "HSE06+rVV10": -17.7, "rev-vdW-DF2": -20.5, "RPBE": -24.5, "spread_in_decades": 6.9}, "at_400_C": {"r²SCAN+rVV10": -5.8, "HSE06+rVV10": -4.0, "rev-vdW-DF2": -5.6, "RPBE": -7.8, "spread_in_decades": 3.8}}, "landing_from_above": {"height_A": 1.79, "nearest_neighbours_A": {"Mo": [2.62, 2.8, 2.81], "S": [2.79, 2.8, 2.93, 2.94]}, "guest_hirshfeld_moment_muB": 0.01, "guest_bader_charge_e": 1.35, "sheet_bonds_opened": ["Mo–Mo from 2.84 to 3.61 Å"], "largest_move_of_a_sheet_atom_A": 0.55, "cell_moment_muB": {"r²SCAN+rVV10": 0.0, "HSE06+rVV10": 0.0, "rev-vdW-DF2": 0.0, "RPBE": 0.0}, "highest_filled_and_lowest_empty_level_from_the_upper_vacuum_eV": {"r²SCAN+rVV10": [-5.4, -4.88], "HSE06+rVV10": [-5.67, -4.76]}}, "top_of_the_path": {"height_A": 0.0, "nearest_neighbours_A": {"Mo": [2.27, 2.48, 2.74, 3.1], "S": [2.75, 2.75]}, "guest_hirshfeld_moment_muB": 0.17, "guest_bader_charge_e": 1.17, "sheet_bonds_opened": ["Mo–Mo from 2.84 to 3.55 Å", "Mo–Mo from 2.81 to 3.57 Å", "Mo–Mo from 2.84 to 4.24 Å"], "largest_move_of_a_sheet_atom_A": 1.07, "cell_moment_muB": {"r²SCAN+rVV10": 2.0, "HSE06+rVV10": 2.0, "rev-vdW-DF2": 2.0, "RPBE": 2.0}, "highest_filled_and_lowest_empty_level_from_the_upper_vacuum_eV": {"r²SCAN+rVV10": [-5.68, -5.26], "HSE06+rVV10": [-6.03, -5.19]}, "energy_of_bending_the_sheet_alone_eV": 2.24}, "path": {"about": "From above to below, in r²SCAN+rVV10, without the finer mesh. Energies count from the landing from above, and the images' include the smearing's entropy.", "steps": [{"minimum_eV": 0.0, "height_A": 1.79, "nearest_neighbours_A": {"Mo": [2.62, 2.8, 2.81], "S": [2.79, 2.8, 2.93, 2.94]}}, {"hop": "climbed", "top_eV": 2.44, "images_height_A": [1.79, 1.58, 1.08, 0.58, 0.0, -0.67, -1.5, -1.79], "images_eV": [0.0, 0.28, 1.39, 2.18, 2.44, 2.1, 0.42, 0.0], "images_cell_moment_muB": [0.0, 0.0, 0.0, 2.0, 2.0, 2.0, 0.0, 0.0]}, {"minimum_eV": 0.0, "height_A": -1.79, "nearest_neighbours_A": {"Mo": [2.62, 2.8, 2.81], "S": [2.79, 2.8, 2.93, 2.94]}}], "crosses_this_far_from_the_axis_A": 2.0}, "structures": {"about": "Cartesian positions in Å, from r²SCAN+rVV10, of the guest and of 24 of the sheet's atoms about its way.", "cell": [[14.276, 8.242, 0.0], [-14.276, 8.242, 0.0], [0.0, 0.0, 17.0]], "empty": ["Mo 3.05 1.74 0.00", "S -3.13 3.54 1.55", "S -3.13 3.54 -1.55", "Mo 0.00 1.65 0.00", "Mo -1.56 4.42 0.00", "S 0.00 3.32 1.59", "S 0.00 3.32 -1.59", "Mo 1.56 4.42 0.00", "S 3.13 3.54 1.55", "S 3.13 3.54 -1.55", "Mo -3.07 -3.56 0.00", "S -1.51 -4.49 1.54", "S -1.51 -4.49 -1.54", "Mo 0.00 -3.51 0.00", "Mo -1.57 -0.68 0.00", "Mo 1.57 -0.68 0.00", "S 2.95 -1.66 1.58", "S 2.95 -1.66 -1.58", "Mo -4.66 -0.88 0.00", "S -2.95 -1.66 1.58", "S -2.95 -1.66 -1.58", "S -4.67 0.93 1.55", "S -4.67 0.93 -1.55", "Mo -3.05 1.74 0.00"], "landing_from_above": ["Zr -1.73 1.01 1.71", "Mo 3.05 1.75 0.01", "S -3.15 3.56 1.48", "S -3.15 3.73 -1.69", "Mo 0.33 1.57 -0.11", "Mo -1.55 4.42 -0.04", "S -0.01 3.20 1.58", "S 0.04 3.39 -1.60", "Mo 1.55 4.45 0.03", "S 3.13 3.55 1.57", "S 3.14 3.57 -1.51", "Mo -3.08 -3.56 0.03", "S -1.51 -4.49 1.57", "S -1.53 -4.50 -1.51", "Mo 0.00 -3.52 0.01", "Mo -1.19 -1.07 -0.10", "Mo 1.43 -0.83 0.01", "S 2.91 -1.68 1.61", "S 2.87 -1.66 -1.59", "Mo -4.60 -0.86 -0.04", "S -2.78 -1.59 1.59", "S -2.91 -1.73 -1.59", "S -4.66 0.95 1.48", "S -4.81 0.86 -1.69", "Mo -3.27 1.89 -0.22"], "top_of_the_path": ["Zr -1.42 1.36 0.00", "Mo 3.29 1.90 0.00", "S -3.28 3.80 1.63", "S -3.28 3.80 -1.63", "Mo 1.06 1.46 0.00", "Mo -1.65 4.45 0.00", "S -0.02 3.17 1.53", "S -0.02 3.17 -1.53", "Mo 1.56 4.44 0.00", "S 3.19 3.68 1.58", "S 3.19 3.68 -1.58", "Mo -3.09 -3.62 0.00", "S -1.54 -4.56 1.56", "S -1.54 -4.56 -1.56", "Mo -0.01 -3.63 0.00", "Mo -1.13 -1.36 0.00", "Mo 1.40 -1.11 0.00", "S 2.95 -1.73 1.60", "S 2.95 -1.73 -1.60", "Mo -4.59 -0.79 0.00", "S -2.84 -1.72 1.58", "S -2.84 -1.72 -1.58", "S -4.85 0.94 1.62", "S -4.85 0.94 -1.62", "Mo -3.56 2.11 0.00"]}, "run_times": ["relaxation with r²SCAN+rVV10 in our DFT code (3 atoms): 6 s on 8 vCPUs (AMD EPYC).", "starting structures, relaxed by the learned potential PET-MAD-S 1.6 (75 atoms): 55 s on 4 vCPUs (AMD EPYC).", "r²SCAN+rVV10 relaxations in our DFT code, with searches for lower electronic states, 25 runs (75 to 76 atoms): 356 to 2,247 s each on 16 vCPUs (AMD EPYC, Intel Xeon).", "a search for resting places and paths, by the learned potential PET-MAD-S 1.6 (76 atoms): 579 s on 8 vCPUs (Intel Xeon).", "r²SCAN+rVV10 climbing elastic band in our DFT code, with a search for lower electronic states at its top (76 atoms): 2,352 s on 16 vCPUs (AMD EPYC).", "single points in our DFT code, with searches for lower electronic states, by r²SCAN+rVV10, rev-vdW-DF2, RPBE, 4 runs (1 to 76 atoms): 116 to 1,311 s each on 16 vCPUs (AMD EPYC, Intel Xeon).", "HSE06+rVV10 single point in our DFT code, started from r²SCAN+rVV10's, with searches for lower electronic states, 2 runs (76 atoms): 52 to 68 s each on one H100.", "single points in our DFT code, with searches for lower electronic states, by r²SCAN+rVV10 (75 atoms): 727 s on 16 vCPUs (Intel Xeon).", "HSE06+rVV10 single point in our DFT code, started from r²SCAN+rVV10's, with searches for lower electronic states, 2 runs (1 to 75 atoms): 15 to 61 s each on one H200.", "r²SCAN+rVV10 single points of the free atom in our DFT code, from 2 starts of its spin, with searches for lower electronic states (1 atoms): 251 s on 8 vCPUs (Intel Xeon).", "rev-vdW-DF2 single points of the free atom in our DFT code, from 2 starts of its spin, with searches for lower electronic states (1 atoms): 97 s on 8 vCPUs (AMD EPYC).", "RPBE single points of the free atom in our DFT code, from 2 starts of its spin, with searches for lower electronic states (1 atoms): 145 s on 8 vCPUs (Intel Xeon).", "HSE06+rVV10 single points of the free atom in our DFT code, from 2 starts of its spin, with searches for lower electronic states (1 atoms): 185 s on 8 vCPUs (AMD EPYC).", "r²SCAN+rVV10 relaxation of the solid metal in our DFT code (2 atoms): 18 s on 8 vCPUs (Intel Xeon)."]}